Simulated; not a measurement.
{"formula": "Mg2HgCdS4", "space_group": "I-42m", "property": "Pockels effect", "method": {"name": "r²SCAN perturbation theory for χ⁽²⁾, the Raman tensors, the Born charges and the vibrations at Γ, in a clamped cell at 0 K and at low optical frequency", "program": "The DFT code, with our own scripts for combining those by Veithen, Gonze and Ghosez's formula", "known_error": "In our tests on ten bulk crystals with gaps over 1.5 eV in r²SCAN, a main entry was typically 16% from the measured one and 0.6 to 1.3 times it, but three or four times off against films of AlN and GaN, and other entries were rougher."}, "notes": ["r is in Voigt's notation, with x, y and z along a, b and c. Symmetry gives the entries that aren't listed, and all change sign in the inverted crystal.", "Each largest value is over all polarisations of the light and directions of the field. The field's sense, which isn't given, is the one that makes r positive, and its parts' signs follow that.", "A field E changes the refractive index n by −n³rE/2.", "The tests that give the known error had no compound of Hg.", "The values leave out spin–orbit coupling.", "The remaining notes are on the crystal's structure and ground state.", "The gap in r²SCAN is typically 20 to 30% too narrow, by our tests."], "structure": {"cell": {"a": 5.799, "c": 11.475}, "sites": [["Mg", "4d", 0, 0.5, 0.25], ["Hg", "2a", 0, 0, 0], ["Cd", "2b", 0, 0, 0.5], ["S", "8i", 0.2479, 0.2479, 0.3673]], "relaxed_in": "r²SCAN", "starting_structure": "a calculated one from the Alexandria database"}, "values": {"largest_r_pm_per_V": 4.7, "largest_n3r_pm_per_V": 52.7, "largest_n3r_over_the_permittivity_along_the_field_pm_per_V": 5.6, "of_the_largest_r": {"light_polarised": "at θ = 51° from z and φ = 45° from x", "field": "at θ = 64° from z and φ = 45° from x", "electrons_part_pm_per_V": 2.16, "ions_part_pm_per_V": 2.54, "clamped_permittivity_along_the_field": 9.44, "vibrations_that_give_most": [{"frequency_cm-1": 59, "part_pm_per_V": 2.01, "kinetic_energy": "48% on Hg, 27% on S and 21% on Mg"}, {"frequency_cm-1": 88, "part_pm_per_V": 0.35, "kinetic_energy": "58% on Cd, 22% on S and 15% on Mg"}]}, "r_pm_per_V": {"r41": 4.3, "r63": 3.48}, "electrons_parts_pm_per_V": {"r41": 1.9, "r63": 1.85}, "ions_parts_pm_per_V": {"r41": 2.39, "r63": 1.63}, "refractive_indices_for_light_polarised": {"across c": 2.25, "along c": 2.219}}, "ground_state": {"method": "r²SCAN", "program": "dft", "energy_above_hull_meV_per_atom": 27, "magnetic_order": "none"}, "notes_on_the_results": {"notes": ["The electrons' response keeps r²SCAN's own gap, which is about 2.0 eV on its k-mesh, though a mesh can miss the band edges. The cell is clamped, as above its acoustic resonances, so the part that a piezoelectric strain adds is left out.", "The product n³r is largest for about the same light and field as r.", "The ratio of n³r to the clamped permittivity along the field is largest for about the same light and field as r."]}, "run_times": {"this_property": ["r²SCAN DFPT Raman tensors and χ⁽²⁾ with their ground state (8 atoms, 4×4×4 k-mesh, 7×7×7 k-mesh for the density and further k-points of its own for the field's response): 61 s on 16 vCPUs (AMD EPYC).", "r²SCAN DFPT Γ-point phonons, permittivity and Born charges with their ground state (8 atoms, 75 k-points, further k-points of its own for the field's response): 22 s on 16 vCPUs (AMD EPYC).", "Together these used 22 vCPU-minutes."]}}